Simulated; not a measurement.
{"formula": "Y6MoO12", "space_group": "R-3", "property": "core-level shift in X-ray photoemission", "of": {"line": "O 1s", "reference": "IrO₂, in space group 136"}, "method": {"name": "r²SCAN without spin–orbit coupling, with a core electron taken out of one atom in a supercell of 38 atoms, and the valence electrons relaxed (ΔSCF). Our own script subtracts the reference crystal's result", "program": "VASP 6.6.1, with our DFT code and pydefect 0.10.1 for a charged supercell's images", "known_error": "In our tests on 16 lines of oxides with a gap, 11 shifts were 0.4 to 1.5 eV above the measured ones, by 1.1 on average, and the others, which were Ti's and those of the narrow-gap Bi₂O₂Se, were up to 0.8 below them."}, "notes": ["The hole leaves the supercell charged. The screening part includes a correction of +0.58 eV for its periodic images, with the electrons' permittivity of 4.3 to 4.5 that our DFT code gives in r²SCAN.", "Counted from the valence band's top, as the known error's measurements of such crystals are too, a shift tells as much of that top as of the atom's charge. Counted from the Fermi level, as most spectra are, the line would lie higher by up to that top's real distance from the conduction band. The top is r²SCAN's, whose error differs between kinds of state, so a small shift between two crystals with unlike tops may be the functional's.", "The sites of O are numbered as the structure lists them, and a value without a site is the mean over its atoms.", "A positive shift is a higher binding energy than the reference's. The initial-state part is from the level's depth in the ground state, and the screening part is positive where the hole is screened less well than in the reference. Satellites, vibrations and surfaces are left out.", "The level's depth is from the crystal's own cell, and the screening part from two runs of the supercell with the same settings, with the hole and without. There the hole's atom is a species of its own, and the others may have softer PAW files.", "The reference was calculated at its measured structure.", "The remaining notes are on the crystal's structure and ground state.", "The gap in r²SCAN is typically 20 to 30% too narrow, by our tests."], "structure": {"cell": {"a": 9.75, "c": 9.326}, "sites": [["Y", "18f", 0.0424, 0.2551, 0.6439], ["Mo", "3a", 0, 0, 0], ["O", "18f", 0.032, 0.2235, 0.4003], ["O", "18f", 0.038, 0.1828, 0.8879]], "relaxed_in": "r²SCAN", "starting_structure": "a calculated one from the Materials Cloud three-dimensional crystals database, as copied in the data set Massive Atomic Diversity"}, "values": {"binding_energy_from_the_valence_band_top_eV": 527.61, "binding_energy_shift_eV": -2.39, "initial_state_part_eV": -3.81, "screening_part_eV": 1.42, "binding_energy_from_the_valence_band_top_by_site_eV": {"O1": 527.35, "O2": 527.87}, "binding_energy_shift_by_site_eV": {"O1": -2.65, "O2": -2.13}, "initial_state_part_by_site_eV": {"O1": -4.31, "O2": -3.3}, "screening_part_by_site_eV": {"O1": 1.66, "O2": 1.17}, "counted_from": "the valence band's top", "reference_counted_from": "the Fermi level"}, "ground_state": {"method": "r²SCAN", "program": "our DFT code", "energy_above_hull_meV_per_atom": 0, "magnetic_order": "none"}, "run_times": {"this_property": ["Our DFT code, r²SCAN DFPT permittivity and Born charges with their ground state (19 atoms, 100 k-points, 100-point k-mesh for the density and further k-points of its own for the field's response): 22 s on 16 vCPUs (Intel Xeon).", "pydefect, image-charge correction: 3 s on 4 vCPUs (AMD EPYC).", "Its runs, timed or not, include those on its reference."]}}